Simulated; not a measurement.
{"material": "amorphous Ta₀.₆Ga₀.₄O₂.₁ on 4H-SiC", "family": "amorphous insulators on GaN and silicon carbide", "design": {"channel": "4H-SiC", "host": "Ta", "guest": "Ga", "share": 0.4, "nitrogen": 0}, "what": "one periodic stack of amorphous Ta₀.₆Ga₀.₄O₂.₁ and 4H-SiC(0001), with two interfaces", "formula": "Ga12Ta18C120H24O75Si120", "method": "Quenched from the melt with the learned potential PET-MAD, and partly relaxed in r²SCAN with the channel's inner planes held. The barriers use this stack's line-up, HSE06 edges for the channel, and dielectric-dependent PBE0 edges for the vibrating glass. The channel is two mirrored halves, whose backs are capped with hydrogen and face each other across a gap.", "check_against_measurements": {"summary": "Barriers for holes were compared with 18 photoemission values from three groups, mostly of simple oxides on GaN. A change of insulator within one group's values was 0.63 eV off, against 1.03 eV for predicting no change, but among the metal oxides alone it was hardly better than predicting no change. Barriers for electrons failed the same check (1.6 eV off, no better than no change), and oxynitrides, the interface's own dipole and the other properties are unchecked.", "properties": {"barrier for holes": {"bar": "missed, with an error in a change of 0.63 eV, where 0.5 was allowed and predicting no change gives 1.03", "least_change_taken_as_resolved": "0.65 eV"}}, "failed": {"barrier for electrons": "an error in a change of 1.63 eV, against a bar of 0.50 and 1.60 for predicting no change"}}, "known_limit": "Against 12 measured cases on GaN and SiC, ten of this method's conduction edges were within about 0.8 eV, as often high as low. MgO's was about 3 eV too low, and that of an oxide of Al and Ti 1.5 eV too high. So a change in the barrier for electrons between insulators was no better than predicting none.", "caveats": ["By our own rule, a cell is partly crystallised if its cations' strongest Bragg peak is over half a perfect crystal's. Glassy ones have 0.15 to 0.4 of it, and some lie between.", "The hybrid's gaps of these glasses can miss those of real films by about 2 eV either way. Silica's is 9.9 eV against a measured 8.9 (Afanas'ev and Stesmans, 2000), and MgO's barriers on GaN are 2.3 eV for holes and 0.1 for electrons, against a measured 1.2 and 2.8 (Supardan and colleagues, 2019)."], "quench_ps": 14.1, "partly_crystallised": false, "strongest_bragg_peak_of_the_cations": 0.301, "barriers_ev": {"electrons": 0.224, "holes": 2.697}, "r2scan_gap_at_one_k_point_ev": 2.048, "largest_force_left_ev_angstrom": 0.045, "structure_from_learned_potential": {"lattice_angstrom": [[9.228, 5.328, 0.0], [-9.228, 5.328, 0.0], [0.0, 0.0, 45.383]], "sites_fractional": [["Si", 0.9987, 0.5041, 0.6024], ["Si", 0.1656, 0.8386, 0.6038], ["Si", 0.9987, 0.0035, 0.604], ["Si", 0.1617, 0.3366, 0.6037], ["Si", 0.3313, 0.6676, 0.6042], ["Si", 0.3332, 0.1708, 0.6034], ["Si", 0.4955, 0.4995, 0.6028], ["Si", 0.6637, 0.8359, 0.6025], ["Si", 0.4947, 0.9984, 0.6054], ["Si", 0.6617, 0.3363, 0.6046], ["Si", 0.8316, 0.6731, 0.6052], ["Si", 0.8321, 0.17, 0.6039], ["C", 0.1658, 0.6708, 0.5904], ["C", 0.3331, 0.0036, 0.5902], ["C", 0.1658, 0.1704, 0.5907], ["C", 0.3297, 0.501, 0.5899], ["C", 0.4973, 0.8355, 0.5899], ["C", 0.4977, 0.3347, 0.589], ["C", 0.6637, 0.6682, 0.59], ["C", 0.8316, 0.0033, 0.5899], ["C", 0.6628, 0.1674, 0.5918], ["C", 0.8303, 0.5037, 0.5911], ["C", 0.9988, 0.8363, 0.59], ["C", 0.9963, 0.3356, 0.589], ["Si", 0.1667, 0.6676, 0.5485], ["Si", 0.3336, 0.0007, 0.5485], ["Si", 0.1666, 0.1673, 0.5487], ["Si", 0.3326, 0.5001, 0.5484], ["Si", 0.4995, 0.8339, 0.5484], ["Si", 0.4996, 0.3333, 0.548], ["Si", 0.6663, 0.6668, 0.5484], ["Si", 0.8331, 0.0007, 0.5484], ["Si", 0.6657, 0.1665, 0.5491], ["Si", 0.8325, 0.5008, 0.5488], ["Si", 0.9997, 0.8336, 0.5486], ["Si", 0.9993, 0.3335, 0.548], ["C", 0.1667, 0.5, 0.5346], ["C", 0.3333, 0.8333, 0.5346], ["C", 0.1667, 1.0, 0.5346], ["C", 0.3333, 0.3333, 0.5346], ["C", 0.5, 0.6667, 0.5346], ["C", 0.5, 0.1667, 0.5346], ["C", 0.6667, 0.5, 0.5346], ["C", 0.8333, 0.8333, 0.5346], ["C", 0.6667, 1.0, 0.5346], ["C", 0.8333, 0.3333, 0.5346], ["C", 0.0, 0.6667, 0.5346], ["C", 0.0, 0.1667, 0.5346], ["Si", 0.1667, 0.5, 0.4929], ["Si", 0.3333, 0.8333, 0.4929], ["Si", 0.1667, 1.0, 0.4929], ["Si", 0.3333, 0.3333, 0.4929], ["Si", 0.5, 0.6667, 0.4929], ["Si", 0.5, 0.1667, 0.4929], ["Si", 0.6667, 0.5, 0.4929], ["Si", 0.8333, 0.8333, 0.4929], ["Si", 0.6667, 1.0, 0.4929], ["Si", 0.8333, 0.3333, 0.4929], ["Si", 0.0, 0.6667, 0.4929], ["Si", 0.0, 0.1667, 0.4929], ["C", 0.1667, 0.6667, 0.479], ["C", 0.3333, 0.0, 0.479], ["C", 0.1667, 0.1667, 0.479], ["C", 0.3333, 0.5, 0.479], ["C", 0.5, 0.8333, 0.479], ["C", 0.5, 0.3333, 0.479], ["C", 0.6667, 0.6667, 0.479], ["C", 0.8333, 0.0, 0.479], ["C", 0.6667, 0.1667, 0.479], ["C", 0.8333, 0.5, 0.479], ["C", 0.0, 0.8333, 0.479], ["C", 0.0, 0.3333, 0.479], ["Si", 0.1667, 0.6667, 0.4374], ["Si", 0.3333, 0.0, 0.4374], ["Si", 0.1667, 0.1667, 0.4374], ["Si", 0.3333, 0.5, 0.4374], ["Si", 0.5, 0.8333, 0.4374], ["Si", 0.5, 0.3333, 0.4374], ["Si", 0.6667, 0.6667, 0.4374], ["Si", 0.8333, 0.0, 0.4374], ["Si", 0.6667, 0.1667, 0.4374], ["Si", 0.8333, 0.5, 0.4374], ["Si", 0.0, 0.8333, 0.4374], ["Si", 0.0, 0.3333, 0.4374], ["C", 1.0, 0.5, 0.4237], ["C", 0.1667, 0.8333, 0.4237], ["C", 0.0, 0.0, 0.4237], ["C", 0.1667, 0.3333, 0.4237], ["C", 0.3333, 0.6667, 0.4237], ["C", 0.3333, 0.1667, 0.4237], ["C", 0.5, 0.5, 0.4237], ["C", 0.6667, 0.8333, 0.4237], ["C", 0.5, 1.0, 0.4237], ["C", 0.6667, 0.3333, 0.4237], ["C", 0.8333, 0.6667, 0.4237], ["C", 0.8333, 0.1667, 0.4237], ["Si", 1.0, 0.5, 0.3819], ["Si", 0.1667, 0.8333, 0.3819], ["Si", 0.0, 0.0, 0.3819], ["Si", 0.1667, 0.3333, 0.3819], ["Si", 0.3333, 0.6667, 0.3819], ["Si", 0.3333, 0.1667, 0.3819], ["Si", 0.5, 0.5, 0.3819], ["Si", 0.6667, 0.8333, 0.3819], ["Si", 0.5, 1.0, 0.3819], ["Si", 0.6667, 0.3333, 0.3819], ["Si", 0.8333, 0.6667, 0.3819], ["Si", 0.8333, 0.1667, 0.3819], ["C", 0.1667, 0.6667, 0.368], ["C", 0.3333, 0.0, 0.368], ["C", 0.1667, 0.1667, 0.368], ["C", 0.3333, 0.5, 0.368], ["C", 0.5, 0.8333, 0.368], ["C", 0.5, 0.3333, 0.368], ["C", 0.6667, 0.6667, 0.368], ["C", 0.8333, 0.0, 0.368], ["C", 0.6667, 0.1667, 0.368], ["C", 0.8333, 0.5, 0.368], ["C", 0.0, 0.8333, 0.368], ["C", 0.0, 0.3333, 0.368], ["H", 0.1667, 0.6667, 0.3445], ["H", 0.3333, 0.0, 0.3445], ["H", 0.1667, 0.1667, 0.3445], ["H", 0.3333, 0.5, 0.3445], ["H", 0.5, 0.8333, 0.3445], ["H", 0.5, 0.3333, 0.3445], ["H", 0.6667, 0.6667, 0.3445], ["H", 0.8333, 0.0, 0.3445], ["H", 0.6667, 0.1667, 0.3445], ["H", 0.8333, 0.5, 0.3445], ["H", 0.0, 0.8333, 0.3445], ["H", 0.0, 0.3333, 0.3445], ["Si", 0.0055, 0.4999, 0.9996], ["Si", 0.1665, 0.8358, 0.9997], ["Si", 0.9999, 0.9973, 0.0008], ["Si", 0.1676, 0.3339, 0.0006], ["Si", 0.337, 0.668, 0.9999], ["Si", 0.3292, 0.1656, 0.0005], ["Si", 0.5027, 0.5003, 0.0007], ["Si", 0.666, 0.831, 0.9996], ["Si", 0.4992, 0.0048, 0.9974], ["Si", 0.6656, 0.3316, 0.9996], ["Si", 0.8332, 0.6621, 0.9991], ["Si", 0.8357, 0.1654, 0.999], ["C", 0.1699, 0.6693, 0.0132], ["C", 0.3331, 0.0006, 0.0139], ["C", 0.1647, 0.1664, 0.0144], ["C", 0.3348, 0.5003, 0.0139], ["C", 0.5009, 0.8368, 0.0126], ["C", 0.4993, 0.3322, 0.0139], ["C", 0.6685, 0.6663, 0.0142], ["C", 0.8327, 0.9977, 0.0135], ["C", 0.6681, 0.1664, 0.0127], ["C", 0.835, 0.497, 0.0131], ["C", 0.9983, 0.8305, 0.0138], ["C", 0.0008, 0.3325, 0.0141], ["Si", 0.1674, 0.6674, 0.0551], ["Si", 0.3336, 1.0, 0.0552], ["Si", 0.1663, 0.1667, 0.0557], ["Si", 0.3335, 0.5001, 0.0555], ["Si", 0.5, 0.8345, 0.0548], ["Si", 0.4999, 0.3331, 0.0554], ["Si", 0.6673, 0.6668, 0.0554], ["Si", 0.833, 0.9995, 0.0552], ["Si", 0.6669, 0.1665, 0.0547], ["Si", 0.8336, 0.4991, 0.055], ["Si", 0.9995, 0.8327, 0.0553], ["Si", 0.9997, 0.3331, 0.0554], ["C", 0.1667, 0.5, 0.0692], ["C", 0.3333, 0.8333, 0.0692], ["C", 0.1667, 1.0, 0.0692], ["C", 0.3333, 0.3333, 0.0692], ["C", 0.5, 0.6667, 0.0692], ["C", 0.5, 0.1667, 0.0692], ["C", 0.6667, 0.5, 0.0692], ["C", 0.8333, 0.8333, 0.0692], ["C", 0.6667, 1.0, 0.0692], ["C", 0.8333, 0.3333, 0.0692], ["C", 0.0, 0.6667, 0.0692], ["C", 0.0, 0.1667, 0.0692], ["Si", 0.1667, 0.5, 0.111], ["Si", 0.3333, 0.8333, 0.111], ["Si", 0.1667, 1.0, 0.111], ["Si", 0.3333, 0.3333, 0.111], ["Si", 0.5, 0.6667, 0.111], ["Si", 0.5, 0.1667, 0.111], ["Si", 0.6667, 0.5, 0.111], ["Si", 0.8333, 0.8333, 0.111], ["Si", 0.6667, 1.0, 0.111], ["Si", 0.8333, 0.3333, 0.111], ["Si", 0.0, 0.6667, 0.111], ["Si", 0.0, 0.1667, 0.111], ["C", 0.1667, 0.6667, 0.1249], ["C", 0.3333, 0.0, 0.1249], ["C", 0.1667, 0.1667, 0.1249], ["C", 0.3333, 0.5, 0.1249], ["C", 0.5, 0.8333, 0.1249], ["C", 0.5, 0.3333, 0.1249], ["C", 0.6667, 0.6667, 0.1249], ["C", 0.8333, 0.0, 0.1249], ["C", 0.6667, 0.1667, 0.1249], ["C", 0.8333, 0.5, 0.1249], ["C", 0.0, 0.8333, 0.1249], ["C", 0.0, 0.3333, 0.1249], ["Si", 0.1667, 0.6667, 0.1665], ["Si", 0.3333, 0.0, 0.1665], ["Si", 0.1667, 0.1667, 0.1665], ["Si", 0.3333, 0.5, 0.1665], ["Si", 0.5, 0.8333, 0.1665], ["Si", 0.5, 0.3333, 0.1665], ["Si", 0.6667, 0.6667, 0.1665], ["Si", 0.8333, 0.0, 0.1665], ["Si", 0.6667, 0.1667, 0.1665], ["Si", 0.8333, 0.5, 0.1665], ["Si", 0.0, 0.8333, 0.1665], ["Si", 0.0, 0.3333, 0.1665], ["C", 1.0, 0.5, 0.1802], ["C", 0.1667, 0.8333, 0.1802], ["C", 0.0, 0.0, 0.1802], ["C", 0.1667, 0.3333, 0.1802], ["C", 0.3333, 0.6667, 0.1802], ["C", 0.3333, 0.1667, 0.1802], ["C", 0.5, 0.5, 0.1802], ["C", 0.6667, 0.8333, 0.1802], ["C", 0.5, 1.0, 0.1802], ["C", 0.6667, 0.3333, 0.1802], ["C", 0.8333, 0.6667, 0.1802], ["C", 0.8333, 0.1667, 0.1802], ["Si", 1.0, 0.5, 0.2219], ["Si", 0.1667, 0.8333, 0.2219], ["Si", 0.0, 0.0, 0.2219], ["Si", 0.1667, 0.3333, 0.2219], ["Si", 0.3333, 0.6667, 0.2219], ["Si", 0.3333, 0.1667, 0.2219], ["Si", 0.5, 0.5, 0.2219], ["Si", 0.6667, 0.8333, 0.2219], ["Si", 0.5, 1.0, 0.2219], ["Si", 0.6667, 0.3333, 0.2219], ["Si", 0.8333, 0.6667, 0.2219], ["Si", 0.8333, 0.1667, 0.2219], ["C", 0.1667, 0.6667, 0.2358], ["C", 0.3333, 0.0, 0.2358], ["C", 0.1667, 0.1667, 0.2358], ["C", 0.3333, 0.5, 0.2358], ["C", 0.5, 0.8333, 0.2358], ["C", 0.5, 0.3333, 0.2358], ["C", 0.6667, 0.6667, 0.2358], ["C", 0.8333, 0.0, 0.2358], ["C", 0.6667, 0.1667, 0.2358], ["C", 0.8333, 0.5, 0.2358], ["C", 0.0, 0.8333, 0.2358], ["C", 0.0, 0.3333, 0.2358], ["H", 0.1667, 0.6667, 0.2594], ["H", 0.3333, 0.0, 0.2594], ["H", 0.1667, 0.1667, 0.2594], ["H", 0.3333, 0.5, 0.2594], ["H", 0.5, 0.8333, 0.2594], ["H", 0.5, 0.3333, 0.2594], ["H", 0.6667, 0.6667, 0.2594], ["H", 0.8333, 0.0, 0.2594], ["H", 0.6667, 0.1667, 0.2594], ["H", 0.8333, 0.5, 0.2594], ["H", 0.0, 0.8333, 0.2594], ["H", 0.0, 0.3333, 0.2594], ["O", 0.7776, 0.5101, 0.7463], ["O", 0.1752, 0.6537, 0.9117], ["O", 0.6547, 0.0567, 0.701], ["Ta", 0.2622, 0.4108, 0.7204], ["O", 0.3504, 0.5243, 0.9182], ["O", 0.1327, 0.2148, 0.7894], ["O", 0.4066, 0.4205, 0.6957], ["O", 0.1573, 0.8485, 0.9638], ["O", 0.3394, 0.671, 0.6397], ["O", 0.8102, 0.8938, 0.6943], ["O", 0.8524, 0.2302, 0.8039], ["Ta", 0.9596, 0.2046, 0.7741], ["O", 0.3276, 0.9008, 0.7005], ["O", 0.6773, 0.5051, 0.6876], ["Ta", 0.4545, 0.3377, 0.8782], ["O", 0.633, 0.9686, 0.8476], ["Ga", 0.643, 0.3701, 0.7716], ["Ga", 0.0815, 0.1603, 0.8772], ["O", 0.344, 0.1744, 0.6405], ["O", 0.5877, 0.5124, 0.862], ["O", 0.5243, 0.9171, 0.7466], ["O", 0.2059, 0.232, 0.7366], ["Ga", 0.7594, 0.6716, 0.877], ["O", 0.7958, 0.8586, 0.8768], ["Ta", 0.8366, 0.5301, 0.7081], ["Ta", 0.8693, 0.3307, 0.8907], ["O", 0.7353, 0.4422, 0.8059], ["O", 0.3014, 0.0373, 0.9144], ["O", 0.5221, 0.3161, 0.9148], ["Ta", 0.1787, 0.5196, 0.9353], ["O", 0.037, 0.5076, 0.9641], ["O", 0.2152, 0.8272, 0.856], ["Ta", 0.5151, 0.0592, 0.7257], ["O", 0.3177, 0.046, 0.7446], ["O", 0.0459, 0.5498, 0.8038], ["Ta", 0.2647, 0.1593, 0.7715], ["O", 0.984, 0.7196, 0.7037], ["O", 0.2539, 0.0285, 0.8032], ["Ta", 0.8899, 0.4858, 0.8309], ["O", 0.6695, 0.6197, 0.9157], ["Ga", 0.8096, 0.0758, 0.8287], ["O", 0.0133, 0.3746, 0.7539], ["Ta", 0.5104, 0.3608, 0.6675], ["O", 0.8209, 0.4472, 0.9117], ["O", 0.4633, 0.1805, 0.6889], ["O", 0.1644, 0.336, 0.964], ["Ga", 0.8378, 0.8519, 0.6579], ["O", 0.0189, 0.7993, 0.9063], ["O", 0.1801, 0.8624, 0.6398], ["O", 0.477, 0.9773, 0.6423], ["O", 0.9907, 0.0036, 0.6394], ["O", 0.647, 0.3278, 0.9632], ["Ga", 0.0781, 0.6923, 0.8821], ["O", 0.8701, 0.9904, 0.8014], ["O", 0.6223, 0.2183, 0.7498], ["Ta", 0.2554, 0.0076, 0.8439], ["O", 0.6945, 0.7717, 0.749], ["O", 0.4951, 0.0232, 0.9618], ["O", 0.2897, 0.5481, 0.7493], ["O", 0.3162, 0.1602, 0.9646], ["Ta", 0.5283, 0.6584, 0.9363], ["Ga", 0.4928, 0.8177, 0.6587], ["Ta", 0.1419, 0.8679, 0.7285], ["O", 0.8307, 0.6913, 0.6407], ["O", 0.5484, 0.8093, 0.9075], ["O", 0.0101, 0.0046, 0.9644], ["O", 0.8934, 0.6424, 0.855], ["O", 0.8453, 0.1885, 0.6408], ["O", 0.3452, 0.6553, 0.9633], ["Ga", 0.1355, 0.5629, 0.7676], ["O", 0.5139, 0.5129, 0.9646], ["Ga", 0.4614, 0.157, 0.9423], ["Ga", 0.717, 0.4936, 0.939], ["O", 0.4461, 0.3143, 0.7761], ["O", 0.736, 0.1324, 0.9042], ["Ta", 0.6924, 0.9547, 0.8851], ["O", 0.8491, 0.1616, 0.9633], ["O", 0.0037, 0.5012, 0.639], ["O", 0.0396, 0.9245, 0.7553], ["O", 0.7708, 0.3114, 0.8541], ["Ga", 0.8595, 0.8963, 0.7672], ["Ta", 0.664, 0.884, 0.7195], ["O", 0.1035, 0.0255, 0.8552], ["O", 0.1394, 0.341, 0.6394], ["Ta", 0.2947, 0.0038, 0.6689], ["O", 0.1148, 0.3794, 0.6951], ["O", 0.146, 0.7203, 0.7491], ["O", 0.6423, 0.3392, 0.6402], ["O", 0.4311, 0.1782, 0.8552], ["O", 0.9173, 0.1561, 0.8637], ["O", 0.5115, 0.7586, 0.695], ["O", 0.0202, 0.5005, 0.8667], ["O", 0.0335, 0.3379, 0.9147], ["O", 0.6635, 0.8405, 0.6391], ["Ta", 0.9884, 0.3496, 0.6621], ["Ta", 0.1231, 0.9495, 0.9328], ["O", 0.2701, 0.3104, 0.8747], ["O", 0.8793, 0.3943, 0.6919], ["O", 0.0557, 0.0885, 0.9148], ["O", 0.8566, 0.0602, 0.746], ["O", 0.4864, 0.4778, 0.6386], ["Ga", 0.0077, 0.1763, 0.9449], ["O", 0.6491, 0.8114, 0.9638], ["O", 0.831, 0.6474, 0.9636], ["O", 0.1515, 0.9926, 0.6925]]}, "structure_after_r2scan": {"lattice_angstrom": [[9.228, 5.328, 0.0], [-9.228, 5.328, 0.0], [0.0, 0.0, 45.383]], "sites_fractional": [["Si", 0.9994, 0.5024, 0.6026], ["Si", 0.1658, 0.8366, 0.6035], ["Si", 0.9992, 0.0018, 0.6041], ["Si", 0.1628, 0.3352, 0.6035], ["Si", 0.332, 0.6661, 0.6042], ["Si", 0.3337, 0.1694, 0.6033], ["Si", 0.4965, 0.4982, 0.603], ["Si", 0.6648, 0.8345, 0.6025], ["Si", 0.4957, 0.9969, 0.6052], ["Si", 0.6632, 0.3351, 0.6044], ["Si", 0.8323, 0.6712, 0.6051], ["Si", 0.8326, 0.1683, 0.6038], ["C", 0.1663, 0.6691, 0.5905], ["C", 0.3336, 0.0023, 0.5902], ["C", 0.1664, 0.1689, 0.5908], ["C", 0.3308, 0.4999, 0.59], ["C", 0.4981, 0.834, 0.5899], ["C", 0.4986, 0.3336, 0.5891], ["C", 0.6642, 0.6668, 0.5901], ["C", 0.8323, 0.002, 0.5899], ["C", 0.6636, 0.1662, 0.5918], ["C", 0.8315, 0.5024, 0.5912], ["C", 0.9993, 0.8349, 0.59], ["C", 0.9971, 0.3345, 0.589], ["Si", 0.1666, 0.6671, 0.5485], ["Si", 0.3337, 0.0006, 0.5485], ["Si", 0.1667, 0.167, 0.5486], ["Si", 0.3328, 0.4999, 0.5484], ["Si", 0.4996, 0.8335, 0.5484], ["Si", 0.4997, 0.3331, 0.5481], ["Si", 0.6663, 0.6665, 0.5485], ["Si", 0.8332, 0.0005, 0.5484], ["Si", 0.6658, 0.1662, 0.549], ["Si", 0.8328, 0.5006, 0.5488], ["Si", 0.9998, 0.8333, 0.5486], ["Si", 0.9993, 0.3333, 0.548], ["C", 0.1667, 0.5, 0.5346], ["C", 0.3333, 0.8333, 0.5346], ["C", 0.1667, 1.0, 0.5346], ["C", 0.3333, 0.3333, 0.5346], ["C", 0.5, 0.6667, 0.5346], ["C", 0.5, 0.1667, 0.5346], ["C", 0.6667, 0.5, 0.5346], ["C", 0.8333, 0.8333, 0.5346], ["C", 0.6667, 1.0, 0.5346], ["C", 0.8333, 0.3333, 0.5346], ["C", 0.0, 0.6667, 0.5346], ["C", 0.0, 0.1667, 0.5346], ["Si", 0.1667, 0.5, 0.4929], ["Si", 0.3333, 0.8333, 0.4929], ["Si", 0.1667, 1.0, 0.4929], ["Si", 0.3333, 0.3333, 0.4929], ["Si", 0.5, 0.6667, 0.4929], ["Si", 0.5, 0.1667, 0.4929], ["Si", 0.6667, 0.5, 0.4929], ["Si", 0.8333, 0.8333, 0.4929], ["Si", 0.6667, 1.0, 0.4929], ["Si", 0.8333, 0.3333, 0.4929], ["Si", 0.0, 0.6667, 0.4929], ["Si", 0.0, 0.1667, 0.4929], ["C", 0.1667, 0.6667, 0.479], ["C", 0.3333, 0.0, 0.479], ["C", 0.1667, 0.1667, 0.479], ["C", 0.3333, 0.5, 0.479], ["C", 0.5, 0.8333, 0.479], ["C", 0.5, 0.3333, 0.479], ["C", 0.6667, 0.6667, 0.479], ["C", 0.8333, 0.0, 0.479], ["C", 0.6667, 0.1667, 0.479], ["C", 0.8333, 0.5, 0.479], ["C", 0.0, 0.8333, 0.479], ["C", 0.0, 0.3333, 0.479], ["Si", 0.1667, 0.6667, 0.4374], ["Si", 0.3333, 0.0, 0.4374], ["Si", 0.1667, 0.1667, 0.4374], ["Si", 0.3333, 0.5, 0.4374], ["Si", 0.5, 0.8333, 0.4374], ["Si", 0.5, 0.3333, 0.4374], ["Si", 0.6667, 0.6667, 0.4374], ["Si", 0.8333, 0.0, 0.4374], ["Si", 0.6667, 0.1667, 0.4374], ["Si", 0.8333, 0.5, 0.4374], ["Si", 0.0, 0.8333, 0.4374], ["Si", 0.0, 0.3333, 0.4374], ["C", 1.0, 0.5, 0.4237], ["C", 0.1667, 0.8333, 0.4237], ["C", 0.0, 0.0, 0.4237], ["C", 0.1667, 0.3333, 0.4237], ["C", 0.3333, 0.6667, 0.4237], ["C", 0.3333, 0.1667, 0.4237], ["C", 0.5, 0.5, 0.4237], ["C", 0.6667, 0.8333, 0.4237], ["C", 0.5, 1.0, 0.4237], ["C", 0.6667, 0.3333, 0.4237], ["C", 0.8333, 0.6667, 0.4237], ["C", 0.8333, 0.1667, 0.4237], ["Si", 1.0, 0.5, 0.3819], ["Si", 0.1667, 0.8333, 0.3819], ["Si", 0.0, 0.0, 0.3819], ["Si", 0.1667, 0.3333, 0.3819], ["Si", 0.3333, 0.6667, 0.3819], ["Si", 0.3333, 0.1667, 0.3819], ["Si", 0.5, 0.5, 0.3819], ["Si", 0.6667, 0.8333, 0.3819], ["Si", 0.5, 1.0, 0.3819], ["Si", 0.6667, 0.3333, 0.3819], ["Si", 0.8333, 0.6667, 0.3819], ["Si", 0.8333, 0.1667, 0.3819], ["C", 0.1667, 0.6667, 0.368], ["C", 0.3333, 0.0, 0.368], ["C", 0.1667, 0.1667, 0.368], ["C", 0.3333, 0.5, 0.368], ["C", 0.5, 0.8333, 0.368], ["C", 0.5, 0.3333, 0.368], ["C", 0.6667, 0.6667, 0.368], ["C", 0.8333, 0.0, 0.368], ["C", 0.6667, 0.1667, 0.368], ["C", 0.8333, 0.5, 0.368], ["C", 0.0, 0.8333, 0.368], ["C", 0.0, 0.3333, 0.368], ["H", 0.1667, 0.6667, 0.3445], ["H", 0.3333, 0.0, 0.3445], ["H", 0.1667, 0.1667, 0.3445], ["H", 0.3333, 0.5, 0.3445], ["H", 0.5, 0.8333, 0.3445], ["H", 0.5, 0.3333, 0.3445], ["H", 0.6667, 0.6667, 0.3445], ["H", 0.8333, 0.0, 0.3445], ["H", 0.6667, 0.1667, 0.3445], ["H", 0.8333, 0.5, 0.3445], ["H", 0.0, 0.8333, 0.3445], ["H", 0.0, 0.3333, 0.3445], ["Si", 0.0059, 0.4982, 0.9999], ["Si", 0.1665, 0.8338, 0.0003], ["Si", 0.0007, 0.9955, 0.0011], ["Si", 0.1678, 0.3319, 0.0009], ["Si", 0.3371, 0.666, 0.0003], ["Si", 0.3319, 0.1658, 0.0005], ["Si", 0.5025, 0.4977, 0.0016], ["Si", 0.6659, 0.8284, 0.9994], ["Si", 0.4996, 0.0023, 0.9979], ["Si", 0.6676, 0.332, 0.9999], ["Si", 0.8362, 0.6629, 0.9998], ["Si", 0.8368, 0.1639, 0.9989], ["C", 0.1702, 0.6679, 0.0132], ["C", 0.3336, 0.9992, 0.0137], ["C", 0.1658, 0.165, 0.0142], ["C", 0.3349, 0.4987, 0.0142], ["C", 0.5017, 0.835, 0.0125], ["C", 0.5008, 0.331, 0.0143], ["C", 0.6697, 0.665, 0.0141], ["C", 0.8328, 0.9956, 0.0132], ["C", 0.6689, 0.1652, 0.0125], ["C", 0.8368, 0.4972, 0.0133], ["C", 0.9998, 0.8302, 0.0143], ["C", 0.0011, 0.3312, 0.0142], ["Si", 0.1675, 0.6672, 0.0552], ["Si", 0.3335, 0.9997, 0.0552], ["Si", 0.1664, 0.1664, 0.0556], ["Si", 0.3333, 0.4996, 0.0556], ["Si", 0.5002, 0.8341, 0.0548], ["Si", 0.5001, 0.3327, 0.0556], ["Si", 0.6676, 0.6667, 0.0554], ["Si", 0.8328, 0.9989, 0.0551], ["Si", 0.6671, 0.1663, 0.0547], ["Si", 0.8339, 0.4991, 0.0551], ["Si", 0.9996, 0.8327, 0.0556], ["Si", 0.9997, 0.3327, 0.0554], ["C", 0.1667, 0.5, 0.0692], ["C", 0.3333, 0.8333, 0.0692], ["C", 0.1667, 1.0, 0.0692], ["C", 0.3333, 0.3333, 0.0692], ["C", 0.5, 0.6667, 0.0692], ["C", 0.5, 0.1667, 0.0692], ["C", 0.6667, 0.5, 0.0692], ["C", 0.8333, 0.8333, 0.0692], ["C", 0.6667, 1.0, 0.0692], ["C", 0.8333, 0.3333, 0.0692], ["C", 0.0, 0.6667, 0.0692], ["C", 0.0, 0.1667, 0.0692], ["Si", 0.1667, 0.5, 0.111], ["Si", 0.3333, 0.8333, 0.111], ["Si", 0.1667, 1.0, 0.111], ["Si", 0.3333, 0.3333, 0.111], ["Si", 0.5, 0.6667, 0.111], ["Si", 0.5, 0.1667, 0.111], ["Si", 0.6667, 0.5, 0.111], ["Si", 0.8333, 0.8333, 0.111], ["Si", 0.6667, 1.0, 0.111], ["Si", 0.8333, 0.3333, 0.111], ["Si", 0.0, 0.6667, 0.111], ["Si", 0.0, 0.1667, 0.111], ["C", 0.1667, 0.6667, 0.1249], ["C", 0.3333, 0.0, 0.1249], ["C", 0.1667, 0.1667, 0.1249], ["C", 0.3333, 0.5, 0.1249], ["C", 0.5, 0.8333, 0.1249], ["C", 0.5, 0.3333, 0.1249], ["C", 0.6667, 0.6667, 0.1249], ["C", 0.8333, 0.0, 0.1249], ["C", 0.6667, 0.1667, 0.1249], ["C", 0.8333, 0.5, 0.1249], ["C", 0.0, 0.8333, 0.1249], ["C", 0.0, 0.3333, 0.1249], ["Si", 0.1667, 0.6667, 0.1665], ["Si", 0.3333, 0.0, 0.1665], ["Si", 0.1667, 0.1667, 0.1665], ["Si", 0.3333, 0.5, 0.1665], ["Si", 0.5, 0.8333, 0.1665], ["Si", 0.5, 0.3333, 0.1665], ["Si", 0.6667, 0.6667, 0.1665], ["Si", 0.8333, 0.0, 0.1665], ["Si", 0.6667, 0.1667, 0.1665], ["Si", 0.8333, 0.5, 0.1665], ["Si", 0.0, 0.8333, 0.1665], ["Si", 0.0, 0.3333, 0.1665], ["C", 1.0, 0.5, 0.1802], ["C", 0.1667, 0.8333, 0.1802], ["C", 0.0, 0.0, 0.1802], ["C", 0.1667, 0.3333, 0.1802], ["C", 0.3333, 0.6667, 0.1802], ["C", 0.3333, 0.1667, 0.1802], ["C", 0.5, 0.5, 0.1802], ["C", 0.6667, 0.8333, 0.1802], ["C", 0.5, 1.0, 0.1802], ["C", 0.6667, 0.3333, 0.1802], ["C", 0.8333, 0.6667, 0.1802], ["C", 0.8333, 0.1667, 0.1802], ["Si", 1.0, 0.5, 0.2219], ["Si", 0.1667, 0.8333, 0.2219], ["Si", 0.0, 0.0, 0.2219], ["Si", 0.1667, 0.3333, 0.2219], ["Si", 0.3333, 0.6667, 0.2219], ["Si", 0.3333, 0.1667, 0.2219], ["Si", 0.5, 0.5, 0.2219], ["Si", 0.6667, 0.8333, 0.2219], ["Si", 0.5, 1.0, 0.2219], ["Si", 0.6667, 0.3333, 0.2219], ["Si", 0.8333, 0.6667, 0.2219], ["Si", 0.8333, 0.1667, 0.2219], ["C", 0.1667, 0.6667, 0.2358], ["C", 0.3333, 0.0, 0.2358], ["C", 0.1667, 0.1667, 0.2358], ["C", 0.3333, 0.5, 0.2358], ["C", 0.5, 0.8333, 0.2358], ["C", 0.5, 0.3333, 0.2358], ["C", 0.6667, 0.6667, 0.2358], ["C", 0.8333, 0.0, 0.2358], ["C", 0.6667, 0.1667, 0.2358], ["C", 0.8333, 0.5, 0.2358], ["C", 0.0, 0.8333, 0.2358], ["C", 0.0, 0.3333, 0.2358], ["H", 0.1667, 0.6667, 0.2594], ["H", 0.3333, 0.0, 0.2594], ["H", 0.1667, 0.1667, 0.2594], ["H", 0.3333, 0.5, 0.2594], ["H", 0.5, 0.8333, 0.2594], ["H", 0.5, 0.3333, 0.2594], ["H", 0.6667, 0.6667, 0.2594], ["H", 0.8333, 0.0, 0.2594], ["H", 0.6667, 0.1667, 0.2594], ["H", 0.8333, 0.5, 0.2594], ["H", 0.0, 0.8333, 0.2594], ["H", 0.0, 0.3333, 0.2594], ["O", 0.7896, 0.5119, 0.7463], ["O", 0.1716, 0.6417, 0.9115], ["O", 0.6678, 0.0539, 0.7003], ["Ta", 0.2618, 0.4026, 0.7208], ["O", 0.3539, 0.5206, 0.9189], ["O", 0.1509, 0.2083, 0.7915], ["O", 0.4025, 0.4058, 0.6959], ["O", 0.1511, 0.8395, 0.964], ["O", 0.3398, 0.6685, 0.6398], ["O", 0.8132, 0.8833, 0.6946], ["O", 0.8889, 0.2463, 0.8049], ["Ta", 0.9838, 0.202, 0.7743], ["O", 0.3374, 0.8988, 0.6993], ["O", 0.6786, 0.4994, 0.6883], ["Ta", 0.4736, 0.3203, 0.8774], ["O", 0.6514, 0.9612, 0.8469], ["Ga", 0.6566, 0.3681, 0.7709], ["Ga", 0.1001, 0.1539, 0.8775], ["O", 0.3461, 0.1726, 0.6406], ["O", 0.6196, 0.4958, 0.8638], ["O", 0.5304, 0.9175, 0.7456], ["O", 0.2085, 0.2254, 0.7383], ["Ga", 0.7905, 0.6588, 0.8797], ["O", 0.8083, 0.839, 0.8759], ["Ta", 0.8431, 0.5276, 0.7077], ["Ta", 0.8777, 0.3128, 0.8906], ["O", 0.7524, 0.4261, 0.805], ["O", 0.2736, 0.0049, 0.9156], ["O", 0.5201, 0.2733, 0.9129], ["Ta", 0.1822, 0.5146, 0.9365], ["O", 0.0357, 0.5034, 0.9642], ["O", 0.2238, 0.8122, 0.8559], ["Ta", 0.5246, 0.0592, 0.7236], ["O", 0.3269, 0.0432, 0.7435], ["O", 0.0697, 0.5465, 0.8028], ["Ta", 0.2803, 0.155, 0.7717], ["O", 0.9942, 0.7156, 0.7032], ["O", 0.2637, 0.0185, 0.8018], ["Ta", 0.908, 0.4614, 0.829], ["O", 0.6738, 0.5995, 0.9172], ["Ga", 0.826, 0.0834, 0.8291], ["O", 0.0446, 0.3728, 0.7535], ["Ta", 0.5146, 0.3587, 0.6672], ["O", 0.8293, 0.4343, 0.9107], ["O", 0.471, 0.1763, 0.6882], ["O", 0.1645, 0.3318, 0.9642], ["Ga", 0.8395, 0.8484, 0.6575], ["O", 0.9906, 0.7597, 0.9044], ["O", 0.1798, 0.8577, 0.6397], ["O", 0.4773, 0.974, 0.6422], ["O", 0.9922, 0.001, 0.6396], ["O", 0.6585, 0.3341, 0.9637], ["Ga", 0.0815, 0.6694, 0.8797], ["O", 0.8807, 0.9962, 0.8005], ["O", 0.631, 0.219, 0.7474], ["Ta", 0.2637, 0.991, 0.8427], ["O", 0.6983, 0.7721, 0.7497], ["O", 0.4924, 0.014, 0.962], ["O", 0.3124, 0.5521, 0.7481], ["O", 0.3226, 0.1641, 0.9648], ["Ta", 0.5356, 0.6463, 0.9363], ["Ga", 0.494, 0.8137, 0.6584], ["Ta", 0.1493, 0.8637, 0.7281], ["O", 0.831, 0.6872, 0.6407], ["O", 0.562, 0.7957, 0.9057], ["O", 0.0086, 0.9962, 0.9643], ["O", 0.9122, 0.6205, 0.853], ["O", 0.8453, 0.1846, 0.6407], ["O", 0.3424, 0.6515, 0.9637], ["Ga", 0.1589, 0.5651, 0.7669], ["O", 0.5101, 0.5063, 0.9655], ["Ga", 0.4416, 0.1292, 0.9418], ["Ga", 0.7479, 0.4959, 0.9404], ["O", 0.4607, 0.3107, 0.7766], ["O", 0.7554, 0.1154, 0.9041], ["Ta", 0.7094, 0.9381, 0.8841], ["O", 0.8533, 0.1589, 0.9634], ["O", 0.004, 0.4968, 0.6393], ["O", 0.0447, 0.9146, 0.7551], ["O", 0.7797, 0.2895, 0.8536], ["Ga", 0.8674, 0.8959, 0.7667], ["Ta", 0.6678, 0.8787, 0.7191], ["O", 0.1191, 0.0173, 0.8554], ["O", 0.1418, 0.3383, 0.6393], ["Ta", 0.2996, 0.9999, 0.6678], ["O", 0.116, 0.3712, 0.6948], ["O", 0.1606, 0.7191, 0.7485], ["O", 0.6458, 0.3375, 0.6402], ["O", 0.4393, 0.1571, 0.8539], ["O", 0.9377, 0.1515, 0.8634], ["O", 0.5143, 0.7549, 0.6948], ["O", 0.0322, 0.4745, 0.8654], ["O", 0.0425, 0.3289, 0.9151], ["O", 0.6653, 0.8394, 0.6392], ["Ta", 0.9907, 0.3441, 0.6618], ["Ta", 0.094, 0.9151, 0.9323], ["O", 0.2906, 0.2993, 0.8758], ["O", 0.8845, 0.3909, 0.6925], ["O", 0.0466, 0.0693, 0.9143], ["O", 0.8733, 0.0617, 0.7458], ["O", 0.489, 0.4767, 0.6389], ["Ga", 0.0096, 0.1694, 0.9447], ["O", 0.6496, 0.8042, 0.9633], ["O", 0.8462, 0.6573, 0.9638], ["O", 0.159, 0.9887, 0.6926]]}, "definitions": "The barrier for holes is the channel's valence edge less the insulator's, and that for electrons is the insulator's conduction edge less the channel's. By our own rule, the glass's valence edge passes over one filled level for every 20 anions, which in oxides usually puts it 0.2 to 0.7 eV under the highest, and with nitrogen can put it further. Its conduction edge passes over up to as many empty levels that are spread over fewer than ten atoms.", "run_times": ["r²SCAN and HSE06 on the channel's crystal (8 atoms): 8 s on 16 vCPUs (Intel Xeon).", "melt, quench and vibrations of the glass with PET-MAD, 6 runs (105 atoms): 2,636 to 2,889 s each on 4 vCPUs (AMD EPYC).", "r²SCAN relaxation of the glass in the DFT code, 6 runs (105 atoms): 192 to 932 s each on 16 vCPUs (AMD EPYC, Intel Xeon).", "levels of the glass in the DFT code, once with HSE06 and twice with dielectric-dependent PBE0, 6 runs (105 atoms): 303 to 545 s each on 16 vCPUs (AMD EPYC, Intel Xeon).", "melt and quench of the insulator on the channel with PET-MAD, 10 runs (273 atoms): 771 to 1,525 s each on 16 vCPUs (AMD EPYC, Intel Xeon).", "r²SCAN relaxation of the stack in the DFT code, 10 runs (369 atoms): 169 to 576 s each on 16 vCPUs (AMD EPYC, Intel Xeon)."]}